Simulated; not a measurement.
{"formula": "Sc2Zr3Ni4", "space_group": "P2_1/c", "property": "Bader charges", "method": {"name": "r²SCAN, with Bader's analysis of the density", "program": "our DFT code", "known_error": "In our tests on over 100 crystals, our DFT code's and VASP's mean charges of an element differed by 0.01 e in the median, and by about 0.3 e at most, in perchlorates, where our DFT code's match a calculation with all the electrons."}, "notes": ["Sites are numbered by element in the order of the structure's list, and are given only where an element's atoms differ by 0.05 e or more.", "A Bader charge is not an oxidation state: in a salt it's usually smaller, and in an alloy it also counts how the atoms share the space.", "Our own script averages the atoms' charges, and gives any maximum of the density on a bond between two like atoms of a non-metal or metalloid to those atoms.", "Electrons between the atoms, as in an electride, count as an atom's unless the density has a maximum there."], "values": {"mean_charges_e": {"Sc": 1.53, "Zr": 1.22, "Ni": -1.68}, "charges_of_unlike_sites_e": {"Zr1": 1.14, "Zr2": 1.26, "Ni1": -1.59, "Ni2": -1.78}, "mean_basin_volumes_Å3": {"Sc": 11.9, "Zr": 15.8, "Ni": 21.6}}, "structure": {"cell": {"a": 7.834, "b": 6.544, "c": 6.506, "beta": 109.29}, "sites": [["Sc", "4e", 0.3099, 0.1836, 0.433], ["Zr", "2a", 0, 0, 0], ["Zr", "4e", 0.2705, 0.6734, 0.2786], ["Ni", "4e", 0.0015, 0.126, 0.6257], ["Ni", "4e", 0.4338, 0.5322, 0.6605]], "relaxed_in": "r²SCAN", "starting_structure": "a calculated one from the Alexandria database"}, "ground_state": {"method": "r²SCAN", "program": "our DFT code", "energy_above_hull_meV_per_atom": 80, "magnetic_order": "none"}, "run_times": {"this_property": ["Our DFT code, r²SCAN single point with Bader charges (18 atoms, 280 k-points): 52 s on 16 vCPUs (Intel Xeon)."]}}